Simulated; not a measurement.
{"formula": "GeSiON2", "space_group": "P2_1", "property": "dielectric response", "method": {"name": "r²SCAN perturbation theory, at 0 K", "program": "dft", "known_error": "In our tests against measurements, in r²SCAN, electronic permittivities of main-group and closed-shell compounds were typically 4% too high (65 crystals), and static ones under 20 were 4% off (85, mostly measured at room temperature)."}, "notes": ["The indices and the reflectance, at normal incidence, hold well below the gap and above the vibrations, and the polarisability is by Clausius and Mossotti's relation. A single permittivity is a mean over directions, and the single index and the reflectance follow from the mean electronic permittivity. The principal indices are listed lowest first, and the birefringence is their spread.", "Tensors have x along a and y in the plane of a and b, and a Born tensor is that of the atom at its site's listed position, with a row for each direction of the field. An element's sites are numbered in the structure's order.", "The listed frequencies are harmonic, at Γ and transverse, with each degenerate set given once. Stability away from Γ wasn't calculated.", "The static permittivity is for a cell that keeps its shape, so it leaves out any part from a piezoelectric strain.", "The remaining notes are on the crystal's structure and ground state.", "The gap in r²SCAN is typically 20 to 30% too narrow, by our tests."], "values": {"static_permittivity": 6.46, "electronic_permittivity": 3.48, "ionic_permittivity": 2.98, "refractive_index": 1.87, "principal_refractive_indices": [1.806, 1.877, 1.913], "birefringence": 0.108, "reflectance_below_the_gap": 0.091, "electronic_polarisability_Å3_per_formula_unit": 6.92, "static_permittivity_tensor": [[6.02, 0, 0.24], [0, 6.95, 0], [0.24, 0, 6.42]], "electronic_permittivity_tensor": [[3.34, 0, 0.12], [0, 3.66, 0], [0.12, 0, 3.45]], "born_charges_e": [{"site": "Ge", "mean": 3.33, "tensor": [[3.14, 0.04, 0.08], [-0.08, 3.44, 0.19], [-0.33, -0.11, 3.41]]}, {"site": "Si", "mean": 3.36, "tensor": [[3.46, 0.01, -0.26], [-0.03, 3.4, 0.21], [0.41, -0.19, 3.21]]}, {"site": "O", "mean": -2.01, "tensor": [[-2.81, -0.06, 1.1], [-0.02, -1.27, -0.02], [0.98, 0.06, -1.93]]}, {"site": "N1", "mean": -2.3, "tensor": [[-1.39, -0.3, -0.31], [-0.3, -2.66, -0.07], [-0.31, 0.03, -2.85]]}, {"site": "N2", "mean": -2.38, "tensor": [[-2.4, -0.32, -0.61], [-0.21, -2.9, 0.19], [-0.75, 0.23, -1.84]]}], "infrared_active_frequencies_cm-1": [165, 192, 200, 226, 278, 287, 315, 337, 345, 350, 418, 433, 493, 530, 580, 591, 627, 816, 821, 827, 871, 928, 936, 936, 954, 1002, 1012], "permittivity_that_each_adds": [0.01, 0.08, 0.04, 0.0, 0.14, 0.28, 0.06, 0.05, 0.0, 0.28, 0.38, 0.09, 0.01, 0.01, 0.04, 0.0, 0.01, 0.35, 0.18, 0.1, 0.43, 0.0, 0.08, 0.11, 0.1, 0.1, 0.03], "other_optical_frequencies_cm-1": [], "highest_polar_longitudinal_frequency_cm-1": 1120}, "structure": {"cell": {"a": 5.355, "b": 4.981, "c": 5.374, "beta": 116.65}, "sites": [["Ge", "2a", 0.0245, 0, 0.177], ["Si", "2a", 0.3326, 0.4985, 0.4774], ["O", "2a", 0.2353, 0.4326, 0.7171], ["N", "2a", 0.0929, 0.3566, 0.1696], ["N", "2a", 0.3498, 0.8371, 0.4203]], "relaxed_in": "r²SCAN", "starting_structure": "a calculated one from the Materials Project"}, "ground_state": {"method": "r²SCAN", "program": "dft", "energy_above_hull_meV_per_atom": 50, "magnetic_order": "none"}, "notes_on_the_results": {"notes": ["Of the 2.98 that the ions add to the mean permittivity, 0.43 comes from the vibration at 871 cm⁻¹ (kinetic energy 70% N and 24% Si), 0.38 from that at 418 cm⁻¹ (65% N, 19% Ge and 15% O) and 0.35 from that at 816 cm⁻¹ (85% N). The lowest vibration that adds 0.1 or more is at 278 cm⁻¹ (46% Ge, 36% O and 12% N), and adds 0.14. The polar vibrations' mean frequency, weighted by what each adds and taken over inverse squares, is 446 cm⁻¹. That leaves out those under 200 cm⁻¹, which together add only 0.09.", "The lowest optical vibration's kinetic energy is 51% Ge and 34% O, and the highest one's 54% O, 32% N and 13% Si."]}, "run_times": {"this_property": ["r²SCAN DFPT Γ-point phonons, permittivity and Born charges with their ground state (10 atoms, 72 k-points, further k-points of its own for the field's response): 15 s on 16 vCPUs (AMD EPYC)."]}}